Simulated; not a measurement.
{"formula": "BaCuF5", "space_group": "Immm", "property": "spin–orbit splittings at the band edges", "method": {"name": "r²SCAN with spin–orbit coupling", "program": "dft", "known_error": "In our tests on 11 semiconductors with no atom heavier than tellurium, r²SCAN's split-off energies were typically 5% under the measured ones (in Carrier and Wei, arXiv:cond-mat/0403409), while its gaps are usually too narrow, and its spin splittings have had only one test against measurement (Sakano et al., arXiv:1205.3005)."}, "notes": ["The bands, and so the gap, were made self-consistent with spin–orbit coupling, with no atom moved.", "The crystal has an inversion, which with time reversal keeps every level twofold, so no band's spins are split.", "Coordinates of k are in the reciprocal axes of the conventional cell."], "caution": "The crystal's structure or ground state is in some doubt; see the notes after the results.", "structure": {"cell": {"a": 4.66, "b": 5.325, "c": 7.737}, "sites": [["Ba", "2a", 0, 0, 0], ["Cu", "2c", 0.5, 0.5, 0], ["F", "2d", 0.5, 0, 0.5], ["F", "8l", 0, 0.2389, 0.3419]], "relaxed_in": "r²SCAN", "starting_structure": "a calculated one from the Alexandria database"}, "values": {"r²SCAN_gap_without_the_coupling_eV": 0.39, "r²SCAN_gap_with_the_coupling_eV": 0.39, "valence_top_at": "zone-boundary point k = (0.5, 0.5, 0)", "conduction_bottom_at": "zone-boundary point k = (0, 0.5, 0.5)", "valence_spin_splitting_meV": 0, "valence_spin_splitting_coefficient_α_eV_Å": 0, "conduction_spin_splitting_meV": 0, "conduction_spin_splitting_coefficient_α_eV_Å": 0}, "ground_state": {"method": "r²SCAN", "program": "dft", "energy_above_hull_meV_per_atom": 73, "magnetic_order": "none"}, "notes_on_the_results": {"notes": ["Without the coupling, neither edge is a threefold level that lies clear of the other bands, so no split-off energy is given.", "The remaining notes are on the crystal's structure and ground state.", "Another structure of this formula, one built by analogy with a form of CuMgF₅, in space group P-1, lies 49 meV per atom below the crystal.", "In r²SCAN, a gap as narrow as this crystal's is often half the real one, or less."]}, "run_times": {"this_property": ["r²SCAN+SOC single point with band energies (7 atoms, 144 k-points, with a search for the band edges over many further k-points): 10 s on 16 vCPUs (AMD EPYC)."]}}